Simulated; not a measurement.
{"formula": "AlN", "crystal": "AlN", "space_group": "P6_3mc", "property": "how much a point defect lowers the lattice thermal conductivity", "of": {"defect": "Au on Al's site", "site": "2b (0.3333, 0.6667, 0.0017)", "charge": 1, "unpaired_electrons": 3, "guest's_distance_from_that_site_in_r²SCAN_Å": 0.01, "masses_amu": {"Au": 197.0, "Al": 27.0}, "1e20_per_cm3_as_percent_of_the_atoms": 0.1}, "series": ["Defects on Al's site in AlN, at a charge of +1, as scatterers of heat", "Au on Al's site in AlN, at each charge, as a scatterer of heat", "Au on Al's site in different crystals, at a charge of +1, as a scatterer of heat"], "method": {"programs": "VASP 6.6.1 for the forces, phono3py 4.13 for three-phonon scattering and the Boltzmann equation, FourPhonon 1.3 for four-phonon scattering, and our own scripts for the sum over the three lowest branches, isotope scattering (by Tamura's formula), relaxations, force constants and T-matrix", "steps": ["The defect's spin and starting structure were taken from a separate search of ours in VASP, among several structures. By that search's energies in r²SCAN, set against HSE06's band edges, this is its stable charge for Fermi levels from 0.3 to 1.42 eV above the valence-band top, in a gap of 5.6 eV.", "It was relaxed in r²SCAN in supercells of 72 and 192 sites, and from r²SCAN's structure in HSE06 and in PBEsol in 72, each at that method's own lattice constants, in a uniform background charge, with its spin held. Since one k-point can distort a defect in the small supercell, r²SCAN relaxed it there with 3 symmetric ones, and the force that one alone then leaves was taken out of the other two methods' relaxations. Its distances and stretching constants are given for the large supercell in r²SCAN, and for the small one in the other two. ", "In each of those, force constants were calculated for the guest and its first neighbours, and for any far-moved or spin-bearing atoms and their neighbours, by moves of ±0.02 Å, with symmetry used for equivalent atoms. In r²SCAN's small supercell that was done for the nearest 18 atoms, out to about the second neighbours, and every method takes the outer ones' part from there. HSE06 and PBEsol take the change from the small supercell to the large one from r²SCAN. Further out, to about 9 Å, the change in the force constants comes from the defect's strain and the pure crystal's third-order constants.", "Each phonon's rate of scattering is the T-matrix's, which holds to all orders for one defect in an endless crystal (after Mingo and others, 2010). It's averaged over the defect's orientations, multiplied by the concentration, and added to the phonon's other rates. A rate that is given for a frequency is a weighted mean over the phonons within about 12% of it, each scaled to it as the fourth power (or within about 20% and as the square, for the pure crystal's). So near a sharp resonance it can be far from the rate at that very frequency. Mass and bonds interfere, so their separate parts don't add up to the whole. A resonance here is a frequency at which one scattering channel's phase shift rises through an odd multiple of π/2, where that channel scatters as strongly as it can. It may be sharp or very broad, and is counted only if the shift goes on by at least 0.1π before it falls back. The shifts are found with the crystal's spectrum smoothed over about 0.2% of its highest frequency, so a resonance that needs a sharper feature of that spectrum, such as a flat band's edge, isn't counted. In 200 tests on coarser grids of frequencies and wavevectors, 96% gave the same result within 3%. In the others the lowest resonance moved by up to 60%, or was found on only one grid.", "The pure crystal was relaxed in each method, at 0 K and with no thermal expansion. HSE06's was relaxed in r²SCAN with the hybrid's change in the forces and stress added, as found in a supercell of 72 atoms.", "Its harmonic force constants come from moving each atom by ±0.02 Å, in r²SCAN in a supercell of 192 atoms. HSE06's and PBEsol's are those, plus the method's own difference from r²SCAN in 72 atoms. Each supercell has one k-point, away from Γ, and a cutoff of 420 eV. The dipoles' long-range part has VASP's Born charges in PBEsol, and the electronic permittivity in r²SCAN from our DFT code. It's multiplied by 1.01 in HSE06 and 0.92 in PBEsol, as fitted to their distant force constants.", "Its third- and fourth-order constants were fitted to the forces in small, randomly shaken supercells, in r²SCAN and in PBEsol. HSE06 has no fit of its own. It takes r²SCAN's, with the third order multiplied by 0.99, the ratio of the two methods' cubic forces in one shaken supercell.", "The conductivity is the lattice's alone, with three-phonon, four-phonon and natural isotope scattering, and is a mean over directions unless one is named. Relaxation times were summed over a mesh of 10,625 wavevectors, except in the three lowest branches, which our own script summed over 6,000 distinct ones that crowd towards Γ. There the three- and four-phonon rates are interpolated, with the three-phonon ones near Γ calculated on meshes two and four times as fine. For longer waves than were calculated, both are taken to fall as the square of the frequency. What the full solution of the Boltzmann equation adds to the relaxation times' result was taken from a mesh of 2,025 wavevectors, and the tunnelling between branches was added."], "known_error": "This method missed our pass mark against measurements at 300 K. For 11 impurities that give few free carriers, r²SCAN's added thermal resistivity is typically off by a factor of 1.6, either way, where the mark was 1.5. The worst three are off by 2.5 to 3, and the conductivity itself typically by 22%. Of 21 pairs of their samples that differ clearly, 15 are in the right order. A twelfth impurity gave no result. It's much worse for dopants that give free carriers. For five in Si, 3C-SiC and GaN, the measured added resistivity is typically four times r²SCAN's, and can be far more, probably because the carriers' own scattering is left out. So these values aren't those of a crystal with that many free carriers. The change in the force constants is cut off beyond the nearest atoms, in every method alike. Against r²SCAN's own forces for a frozen sound wave, on ten dopants, that put the bonds' part of the scattering off by about 10% in the middle of the acoustic band, and by a typical factor of 1.5 (2.7 at worst) at the lowest frequencies tested, either way. Against published calculations of 12 defects, r²SCAN's added resistivity is within 40% for nine. For three shallow dopants it's about two to four times smaller than theirs, which we haven't explained."}, "results": {"r²SCAN": {"mean_conductivity_at_300_K_without_free_carriers_W_per_m_K": {"pure": 339, "1e17 per cm³": 334, "1e18 per cm³": 315, "1e19 per cm³": 252, "1e20 per cm³": 114, "1e21 per cm³": 26.1}, "defects_per_cm3_that_lower_it_by": {"a tenth": 1.7e+18, "half": 4.2e+19}, "with_1e20_defects_per_cm3": {"fall_at_300_K_percent": 66, "added_thermal_resistivity_at_300_K_m_K_per_kW": 5.8, "conductivity_at_300_K_with_part_of_the_scattering_W_per_m_K": {"the change of mass alone": 117, "the change of the bonds alone": 173}, "other_conductivities_W_per_m_K": {"across c, at 300 K": {"pure": 347, "with_defects": 113}, "along c, at 300 K": {"pure": 324, "with_defects": 117}, "at 200 K": {"pure": 724, "with_defects": 137}, "at 400 K": {"pure": 219, "with_defects": 96.0}, "at 600 K": {"pure": 129, "with_defects": 72.0}, "with boundaries that limit free paths to 20 nm, at 300 K": {"pure": 36.8, "with_defects": 28.7}, "with boundaries that limit free paths to 100 nm, at 300 K": {"pure": 103, "with_defects": 59.3}, "with boundaries that limit free paths to 1000 nm, at 300 K": {"pure": 227, "with_defects": 88.8}}, "below_which_half_of_the_heat_is_carried_by_relaxation_times_at_300_K": {"frequency_THz": {"pure": 5.4}, "free_path_nm": {"pure": 280}}, "mean_scattering_rates_of_phonons_at_300_K_per_ns": {"2 THz": {"by_the_defects": 85, "by_their_mass_alone": 8.9, "by_their_bonds_alone": 0.46, "in_the_pure_crystal": 3.2}, "3 THz": {"by_the_defects": 110, "by_their_mass_alone": 180, "by_their_bonds_alone": 2.9, "in_the_pure_crystal": 7.0}, "4 THz": {"by_the_defects": 42, "by_their_mass_alone": 510, "by_their_bonds_alone": 15, "in_the_pure_crystal": 13}, "6 THz": {"by_the_defects": 48, "by_their_mass_alone": 84, "by_their_bonds_alone": 210, "in_the_pure_crystal": 32}, "8 THz": {"by_the_defects": 97, "by_their_mass_alone": 56, "by_their_bonds_alone": 100, "in_the_pure_crystal": 63}, "12 THz": {"by_the_defects": 140, "by_their_mass_alone": 76, "by_their_bonds_alone": 96, "in_the_pure_crystal": 150}}}, "lowest_resonance": {"frequency_THz": 2.4}, "the_guest's_neighbours": [{"to": "4 N", "distance_Å": 2.12, "stretching_constant_eV_per_Å2": 5.3}], "Al's_neighbours_in_the_pure_crystal": [{"to": "3 N", "distance_Å": 1.89, "stretching_constant_eV_per_Å2": 9.0}, {"to": "1 N", "distance_Å": 1.9, "stretching_constant_eV_per_Å2": 8.2}], "principal_stiffnesses_against_moving_that_atom_alone_eV_per_Å2": {"Au": [9.9, 9.9, 10.1], "Al in the pure crystal": [20.8, 23.0, 23.0]}}, "HSE06": {"mean_conductivity_at_300_K_without_free_carriers_W_per_m_K": {"pure": 334, "1e17 per cm³": 330, "1e18 per cm³": 310, "1e19 per cm³": 248, "1e20 per cm³": 112, "1e21 per cm³": 25.8}, "defects_per_cm3_that_lower_it_by": {"a tenth": 1.7e+18, "half": 4.2e+19}, "with_1e20_defects_per_cm3": {"fall_at_300_K_percent": 66, "added_thermal_resistivity_at_300_K_m_K_per_kW": 5.9, "conductivity_at_300_K_with_part_of_the_scattering_W_per_m_K": {"the change of mass alone": 116, "the change of the bonds alone": 177}, "other_conductivities_W_per_m_K": {"across c, at 300 K": {"pure": 342, "with_defects": 110}, "along c, at 300 K": {"pure": 320, "with_defects": 115}, "at 200 K": {"pure": 712, "with_defects": 135}, "at 400 K": {"pure": 216, "with_defects": 94.3}, "at 600 K": {"pure": 127, "with_defects": 70.8}, "with boundaries that limit free paths to 20 nm, at 300 K": {"pure": 36.8, "with_defects": 28.6}, "with boundaries that limit free paths to 100 nm, at 300 K": {"pure": 102, "with_defects": 58.6}, "with boundaries that limit free paths to 1000 nm, at 300 K": {"pure": 224, "with_defects": 87.0}}, "below_which_half_of_the_heat_is_carried_by_relaxation_times_at_300_K": {"frequency_THz": {"pure": 5.3}, "free_path_nm": {"pure": 280}}, "mean_scattering_rates_of_phonons_at_300_K_per_ns": {"2 THz": {"by_the_defects": 56, "by_their_mass_alone": 9.3, "by_their_bonds_alone": 0.4, "in_the_pure_crystal": 3.3}, "3 THz": {"by_the_defects": 150, "by_their_mass_alone": 200, "by_their_bonds_alone": 2.5, "in_the_pure_crystal": 7.1}, "4 THz": {"by_the_defects": 48, "by_their_mass_alone": 490, "by_their_bonds_alone": 11, "in_the_pure_crystal": 14}, "6 THz": {"by_the_defects": 48, "by_their_mass_alone": 82, "by_their_bonds_alone": 190, "in_the_pure_crystal": 32}, "8 THz": {"by_the_defects": 95, "by_their_mass_alone": 57, "by_their_bonds_alone": 100, "in_the_pure_crystal": 65}, "12 THz": {"by_the_defects": 140, "by_their_mass_alone": 77, "by_their_bonds_alone": 99, "in_the_pure_crystal": 150}}}, "lowest_resonance": {"frequency_THz": 2.4}, "the_guest's_neighbours": [{"to": "4 N", "distance_Å": 2.11, "stretching_constant_eV_per_Å2": 5.4}], "Al's_neighbours_in_the_pure_crystal": [{"to": "3 N", "distance_Å": 1.89, "stretching_constant_eV_per_Å2": 8.8}, {"to": "1 N", "distance_Å": 1.9, "stretching_constant_eV_per_Å2": 7.9}], "principal_stiffnesses_against_moving_that_atom_alone_eV_per_Å2": {"Au": [10.1, 10.1, 10.2], "Al in the pure crystal": [20.6, 22.8, 22.8]}}, "PBEsol": {"mean_conductivity_at_300_K_without_free_carriers_W_per_m_K": {"pure": 308, "1e17 per cm³": 304, "1e18 per cm³": 288, "1e19 per cm³": 233, "1e20 per cm³": 107, "1e21 per cm³": 24.7}, "defects_per_cm3_that_lower_it_by": {"a tenth": 2e+18, "half": 4.5e+19}, "with_1e20_defects_per_cm3": {"fall_at_300_K_percent": 65, "added_thermal_resistivity_at_300_K_m_K_per_kW": 6.1, "conductivity_at_300_K_with_part_of_the_scattering_W_per_m_K": {"the change of mass alone": 108, "the change of the bonds alone": 156}, "other_conductivities_W_per_m_K": {"across c, at 300 K": {"pure": 314, "with_defects": 105}, "along c, at 300 K": {"pure": 297, "with_defects": 111}, "at 200 K": {"pure": 644, "with_defects": 129}, "at 400 K": {"pure": 201, "with_defects": 89.9}, "at 600 K": {"pure": 118, "with_defects": 67.2}, "with boundaries that limit free paths to 20 nm, at 300 K": {"pure": 35.5, "with_defects": 27.7}, "with boundaries that limit free paths to 100 nm, at 300 K": {"pure": 97.6, "with_defects": 56.8}, "with boundaries that limit free paths to 1000 nm, at 300 K": {"pure": 211, "with_defects": 85.0}}, "below_which_half_of_the_heat_is_carried_by_relaxation_times_at_300_K": {"frequency_THz": {"pure": 5.2}, "free_path_nm": {"pure": 260}}, "mean_scattering_rates_of_phonons_at_300_K_per_ns": {"2 THz": {"by_the_defects": 390, "by_their_mass_alone": 11, "by_their_bonds_alone": 0.63, "in_the_pure_crystal": 3.7}, "3 THz": {"by_the_defects": 62, "by_their_mass_alone": 280, "by_their_bonds_alone": 4.2, "in_the_pure_crystal": 7.8}, "4 THz": {"by_the_defects": 36, "by_their_mass_alone": 370, "by_their_bonds_alone": 28, "in_the_pure_crystal": 15}, "6 THz": {"by_the_defects": 56, "by_their_mass_alone": 69, "by_their_bonds_alone": 130, "in_the_pure_crystal": 36}, "8 THz": {"by_the_defects": 100, "by_their_mass_alone": 65, "by_their_bonds_alone": 100, "in_the_pure_crystal": 70}, "12 THz": {"by_the_defects": 140, "by_their_mass_alone": 73, "by_their_bonds_alone": 84, "in_the_pure_crystal": 180}}}, "lowest_resonance": {"frequency_THz": 2.2}, "the_guest's_neighbours": [{"to": "3 N", "distance_Å": 2.1, "stretching_constant_eV_per_Å2": 6.2}, {"to": "1 N", "distance_Å": 2.12, "stretching_constant_eV_per_Å2": 5.4}], "Al's_neighbours_in_the_pure_crystal": [{"to": "3 N", "distance_Å": 1.89, "stretching_constant_eV_per_Å2": 8.8}, {"to": "1 N", "distance_Å": 1.9, "stretching_constant_eV_per_Å2": 7.9}], "principal_stiffnesses_against_moving_that_atom_alone_eV_per_Å2": {"Au": [9.8, 10.1, 10.1], "Al in the pure crystal": [19.6, 21.8, 21.8]}}}, "agreement": "At 300 K, 1e20 of these defects per cm³ lower the mean conductivity by 66% in r²SCAN, 66% in HSE06 and 65% in PBEsol. So the methods agree closely on the added resistivity, whose largest value is 1.05 times the smallest. Beside that of the Al that it replaces, the guest's mean stiffness is 55% lower in r²SCAN, 54% lower in HSE06 and 52% lower in PBEsol. In every method the change of mass alone scatters more than that of the bonds. The lowest resonance is at 2.4 THz in r²SCAN, 2.4 THz in HSE06 and 2.2 THz in PBEsol.", "structure": {"host": {"cell_in_Å": {"r²SCAN": {"a": 3.105, "c": 4.976}, "HSE06": {"a": 3.104, "c": 4.975}, "PBEsol": {"a": 3.113, "c": 4.982}}, "sites_in_r²SCAN": [["Al", "2b", 0.3333, 0.6667, 0.0017], ["N", "2b", 0.3333, 0.6667, 0.3833]], "starting_structure": "a measured one from the Crystallography Open Database"}, "the_guest's_place_in_r²SCAN_as_fractions_of_the_cell": [0.331, 0.665, 0.002], "nearby_atoms_in_r²SCAN_in_Å_from_the_guest_with_x_along_a_and_y_in_the_plane_of_a_and_b": [["Au", 0.0, 0.0, 0.0], ["N", 1.74, -1.0, -0.67], ["N", 0.01, 2.01, -0.67], ["N", -1.74, -1.0, -0.68], ["N", 0.01, 0.0, 2.13], ["N", 0.0, 0.0, -3.07], ["Al", -1.59, -0.92, 2.54], ["Al", 1.6, -0.92, 2.54], ["Al", 0.01, 1.85, 2.54], ["Al", -1.57, -0.91, -2.57], ["Al", 1.58, -0.91, -2.57], ["Al", 0.01, 1.82, -2.57], ["Al", -1.59, 2.73, 0.01], ["Al", 1.57, -2.74, 0.01], ["Al", -3.16, 0.02, 0.01], ["Al", -1.56, -2.75, 0.01], ["Al", 3.17, 0.03, 0.01], ["Al", 1.6, 2.73, 0.01]]}, "notes": {"on all the methods": ["These values are for this defect alone, spread at random, with no clusters or precipitates. The higher concentrations may be far more than the crystal can dissolve.", "A charged defect comes with free carriers or with other defects that balance its charge, and their own scattering is left out, as is any heat that carriers conduct. For a shallow dopant, the free carriers can scatter more than the dopant does.", "The charge's pull on the ions is included only within the supercell. In 16 tests in r²SCAN, carrying it on to 11 Å by Coulomb's law typically raised the added resistivity by about 10% (from −4 to +21%), so it's probably a little low here, unless other charges screen that pull. The rates at the lowest frequencies typically rose by half, and at most nearly threefold, while some others fell. In 56 more tests it moved the lowest resonance by over 10% in about a tenth, and at most by a factor of two.", "Scattering by the defect's spin, or by its hopping between equivalent distortions, is left out.", "Spin–orbit coupling is left out.", "In r²SCAN, the added resistivity at 1e20 per cm³ changes by 1.8% without the finest mesh of wavevectors, by relaxation times, and by 3.2% if the second neighbours' own force constants come from the strain alone.", "In the small supercell, one k-point leaves a force of up to 0.14 eV/Å in r²SCAN on the structure that was relaxed with several. So the defect feels its periodic images strongly there, and the other methods' differences from r²SCAN are less sure.", "The pure crystal's own force constants and scattering rates were calculated once beforehand, in 203 core-hours, which the runs below leave out.", "VASP prints its BRMIX warning once in a charged cell's first, rough run, since that starts from neutral atoms' density. That one is harmless."]}, "run_times": ["r²SCAN relaxation in VASP, 2 runs (72 to 192 atoms): 670 to 1,553 s each on 32 vCPUs (Intel Xeon).", "r²SCAN relaxation in VASP (72 atoms): 150 s on 16 vCPUs (AMD EPYC).", "r²SCAN force constants in VASP, 2 runs (72 atoms): 670 to 2,015 s each on 16 vCPUs (AMD EPYC).", "the change in the force constants, and the supercell's stability, 4 runs: 2 to 3 s each on 4 vCPUs (AMD EPYC).", "r²SCAN force constants in VASP, 3 runs (192 atoms): 1,249 to 2,956 s each on 32 vCPUs (AMD EPYC, Intel Xeon).", "the T-matrix, and the Boltzmann equation in phono3py, 3 runs: 253 to 312 s each on 16 vCPUs (AMD EPYC).", "the scattering's phase shifts, for any resonances, 3 runs: 71 to 89 s each on 16 vCPUs (AMD EPYC).", "HSE06 relaxation in VASP (72 atoms): 711 s on 16 vCPUs (AMD EPYC).", "HSE06 single point, with the orbitals' phases, in VASP (72 atoms): 475 s on 16 vCPUs (Intel Xeon).", "HSE06 force constants in VASP, 2 runs (72 atoms): 931 to 1,917 s each on 16 vCPUs (Intel Xeon).", "PBEsol relaxation in VASP (72 atoms): 195 s on 16 vCPUs (AMD EPYC).", "PBEsol force constants in VASP (72 atoms): 514 s on 16 vCPUs (Intel Xeon)."]}